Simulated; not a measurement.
{"title": "The residual resistivity of W (bcc) with Nb on sites of W, 6.0 for each 100 of all its sites", "composition, at.%": {"W": 94.0, "Nb": 6.0}, "the perfect crystal": "W (bcc), Im-3m (229)", "series": ["The residual resistivity of W (bcc) with Nb on sites of W", "The residual resistivity of W (bcc) with defects, about 6 for each 100 of all the crystal's sites", "The residual resistivity of metals with Nb on sites of the host, about 6 for each 100 of all the crystal's sites"], "method": "The Kubo–Greenwood formula, summed by our own script on the levels and velocities of plane-wave PAW DFT in VASP 6.6.1, in r²SCAN, PBEsol and LDA, all on structures that PBEsol relaxed at 400 eV on 2×2×2 k-points. Each method has one self-consistent run on each cell, on 8 other inequivalent k-points, at 400 eV, with a Gaussian smearing of 0.1 eV and the PBE PAW datasets Nb_pv and W. The runs have no spin, and no moments were tried. A periodic cell conducts perfectly by itself, so each one's conductivity, as a mean over directions, was summed with an added scattering rate η of 0.1 to 0.5 eV (a Lorentzian's half width), and fitted to 1/(ρ + aη) + cη. The result is the cells' mean ρ, and the extrapolation is our own. The atoms are at rest, so it leaves out phonons, as well as grain boundaries, surfaces, spin–orbit coupling and localisation beyond the cell.", "structures found by": "Three supercells of different shapes each had 200 W sites. In each, 12 random W atoms were replaced by Nb. Each cell was shaken and relaxed on the learned potential PET-MAD, and PBEsol then relaxed its atoms and its cell. The disorder is frozen in, and wasn't annealed. We didn't calculate whether the crystal would hold so much, or would hold it in this form, so a real film may instead have other defects, clusters or a second phase.", "our tests": "We compared about 680 of our results with about 3 defects for each 100 sites, in PBEsol, with the dilute limit by another method and program, which they needn't match exactly. In hosts with ample carriers, about 530 defects with no spin gave a median of 0.99 times that limit, with four fifths between 0.78 and 1.22 times, and all between 0.3 and 2.5. Another 70 weak scatterers, whose limit is under 5 µΩ·cm, gave 0.8 to 2.3 times, and 34 that were run with spin 0.2 to 1.9. In semimetals and other hosts with few carriers, 46 gave 0.1 to 3.3 times. That leaves out the cases that we call unresolved and ten whose guests lay in another place, and no larger amount was compared. The functionals share these errors, so their spread is no bound on them.", "lab check": "This method narrowly passed its lab check on crystals. r²SCAN (or PBEsol, for three with moments) was off by a factor of 1.32 on average, where our limit for passing is 1.35, against the measured residual resistivities of 21 crystals with 2 to 26% of vacancies or solutes. It gave 0.6 to 1.3 times the measured value, but 3.5 times for one nitride whose perfect crystal is unstable. It put in the right order all ten pairs that differ only in amount, and whose measured values differ by over 20%. None had interstitials or exchanged atoms, and none was of NiAl, TiN, Ru, Mo, Rh or Ir.", "doubts": ["Spin–orbit coupling, which these values lack, raised the resistivity of a lone defect of their sort by 45% in our other runs.", "Some of these results are doubtful; see the notes after them."], "results": {"r²SCAN": {"the residual resistivity, in µΩ·cm": 1.5, "the same from each cell alone, µΩ·cm": [1.5, 1.3, 1.7], "the same from η of 0.2 to 0.6 eV, µΩ·cm": 2.0, "the same for the perfect crystal, which should give zero, µΩ·cm": 0.1, "states at the Fermi level, per eV and atom": 0.39, "the perfect crystal's states there": 0.4}, "PBEsol": {"the residual resistivity, in µΩ·cm": 1.5, "the same from each cell alone, µΩ·cm": [1.3, 1.5, 1.8], "the same from η of 0.2 to 0.6 eV, µΩ·cm": 2.0, "the same for the perfect crystal, which should give zero, µΩ·cm": 0.1, "states at the Fermi level, per eV and atom": 0.42, "the perfect crystal's states there": 0.44}, "LDA": {"the residual resistivity, in µΩ·cm": 1.5, "the same from each cell alone, µΩ·cm": [1.3, 1.4, 1.7], "the same from η of 0.2 to 0.6 eV, µΩ·cm": 2.0, "the same for the perfect crystal, which should give zero, µΩ·cm": 0.1, "states at the Fermi level, per eV and atom": 0.41, "the perfect crystal's states there": 0.45}}, "the methods' range, as % of their mean": 0, "the resistivity over the number of defects for each 100 of all the sites, µΩ·cm": {"r²SCAN": 0.25, "PBEsol": 0.25, "LDA": 0.25}, "each element's rough share of the states at the Fermi level within the atoms' spheres, in r²SCAN, %": {"W": 94, "Nb": 6}, "the relaxed cells, in PBEsol": {"density, g/cm³": 19.0, "the perfect crystal's density, g/cm³": 19.7, "swelling over the perfect crystal with as many sites, % by volume (unsure by 0.5 points or more)": 0.6, "the largest principal strain of any cell against the perfect crystal, at equal volumes, % (unsure by up to 2 points)": 0.1, "rms move of the atoms from their sites, Å": 0.01, "shortest and typical distance from an atom of the first element to the nearest of the second, Å": {"Nb–Nb": [2.74, 3.24], "Nb–W": [2.71, 2.73], "W–W": [2.68, 2.71]}}, "the first cell": {"vectors, Å": [[-3.144, -6.298, -12.604], [3.145, -12.594, 6.301], [-14.179, -1.576, 4.735]], "atoms, Å": [["Nb", -4.73, -17.32, -4.72], ["Nb", -7.88, -17.32, 1.58], ["Nb", -1.58, -14.18, -1.58], ["Nb", 0.0, -12.59, 0.0], ["Nb", -9.45, -9.45, 0.0], ["Nb", -9.45, -6.29, 0.0], ["Nb", -9.45, -12.6, 6.31], ["Nb", -1.58, -4.72, -1.58], ["Nb", 0.0, -9.45, 3.15], ["Nb", -4.73, -7.87, 4.73], ["Nb", -1.58, -4.72, 1.59], ["Nb", -11.02, -4.72, 4.74], ["W", -9.45, -18.89, -3.15], ["W", -7.88, -17.32, -4.72], ["W", -6.3, -15.74, -6.3], ["W", -6.31, -18.9, -3.14], ["W", -3.14, -15.73, -6.3], ["W", -1.56, -14.16, -7.87], ["W", -1.57, -17.32, -4.72], ["W", -14.17, -14.17, -4.72], ["W", -12.59, -12.6, -6.28], ["W", -14.17, -17.32, -1.57], ["W", -12.6, -15.74, -3.14], ["W", -11.03, -14.17, -4.72], ["W", -9.45, -12.59, -6.29], ["W", -7.87, -11.01, -7.87], ["W", -6.31, -9.44, -9.44], ["W", -4.72, -7.86, -11.02], ["W", -12.61, -18.89, 0.01], ["W", -11.03, -17.32, -1.57], ["W", -9.46, -15.75, -3.15], ["W", -7.88, -14.17, -4.72], ["W", -6.29, -12.58, -6.29], ["W", -4.72, -11.01, -7.86], ["W", -3.14, -9.43, -9.44], ["W", -7.88, -17.32, -1.58], ["W", -6.31, -15.73, -3.14], ["W", -4.72, -14.16, -4.72], ["W", -3.14, -12.59, -6.3], ["W", -1.57, -11.02, -7.87], ["W", -4.73, -17.32, -1.57], ["W", -3.15, -15.74, -3.14], ["W", -1.57, -14.17, -4.73], ["W", 0.01, -15.76, -3.16], ["W", -15.76, -9.44, -6.28], ["W", -14.17, -7.86, -7.87], ["W", -14.17, -11.02, -4.71], ["W", -12.59, -9.44, -6.29], ["W", -11.02, -7.87, -7.88], ["W", -14.18, -14.17, -1.57], ["W", -12.6, -12.59, -3.14], ["W", -11.02, -11.02, -4.72], ["W", -9.45, -9.45, -6.3], ["W", -7.87, -7.87, -7.87], ["W", -6.29, -6.31, -9.44], ["W", -12.6, -15.75, 0.0], ["W", -11.03, -14.18, -1.57], ["W", -9.45, -12.6, -3.15], ["W", -7.87, -11.02, -4.72], ["W", -6.3, -9.44, -6.29], ["W", -4.72, -7.87, -7.87], ["W", -3.14, -6.3, -9.45], ["W", -11.03, -17.32, 1.58], ["W", -9.46, -15.74, -0.01], ["W", -7.88, -14.17, -1.57], ["W", -6.31, -12.59, -3.14], ["W", -4.72, -11.02, -4.72], ["W", -3.15, -9.45, -6.3], ["W", -1.57, -7.87, -7.88], ["W", -6.3, -15.74, 0.0], ["W", -4.74, -14.17, -1.57], ["W", -3.16, -12.58, -3.16], ["W", -1.57, -11.02, -4.73], ["W", -3.16, -15.76, 0.01], ["W", 0.01, -12.59, -3.17], ["W", 0.01, -15.76, 0.01], ["W", -14.18, -7.87, -4.72], ["W", -12.61, -6.31, -6.31], ["W", -14.18, -11.02, -1.57], ["W", -12.6, -9.45, -3.14], ["W", -11.03, -7.88, -4.73], ["W", -9.44, -6.31, -6.31], ["W", -12.61, -12.6, 0.0], ["W", -11.04, -11.04, -1.58], ["W", -9.45, -9.45, -3.16], ["W", -7.87, -7.88, -4.73], ["W", -6.3, -6.3, -6.3], ["W", -4.72, -4.73, -7.87], ["W", -12.59, -15.75, 3.15], ["W", -11.02, -14.17, 1.57], ["W", -9.45, -12.6, 0.0], ["W", -7.87, -11.03, -1.58], ["W", -6.3, -9.45, -3.15], ["W", -4.72, -7.87, -4.72], ["W", -3.15, -6.3, -6.31], ["W", -9.46, -15.74, 3.16], ["W", -7.88, -14.17, 1.57], ["W", -6.31, -12.6, 0.0], ["W", -4.73, -11.02, -1.58], ["W", -3.15, -9.45, -3.15], ["W", -1.58, -7.88, -4.73], ["W", -6.3, -15.73, 3.16], ["W", -4.73, -14.17, 1.58], ["W", -3.17, -12.59, 0.01], ["W", -1.59, -11.01, -1.59], ["W", -14.18, -11.02, 1.57], ["W", -1.59, -14.18, 1.59], ["W", 1.58, -14.18, 1.58], ["W", -15.75, -6.31, -3.15], ["W", -14.18, -7.88, -1.57], ["W", -12.61, -6.31, -3.14], ["W", -12.61, -9.45, 0.01], ["W", -11.05, -7.88, -1.59], ["W", -9.44, -6.31, -3.15], ["W", -7.87, -4.72, -4.73], ["W", -12.59, -12.59, 3.14], ["W", -11.04, -11.04, 1.58], ["W", -7.86, -7.87, -1.59], ["W", -6.3, -6.3, -3.15], ["W", -4.73, -4.73, -4.72], ["W", -11.03, -14.18, 4.72], ["W", -9.45, -12.6, 3.15], ["W", -7.87, -11.03, 1.59], ["W", -6.29, -9.45, 0.0], ["W", -4.72, -7.87, -1.58], ["W", -3.16, -6.31, -3.16], ["W", -1.58, -4.73, -4.74], ["W", -9.46, -15.75, 6.31], ["W", -7.87, -14.17, 4.72], ["W", -6.3, -12.59, 3.15], ["W", -4.73, -11.02, 1.57], ["W", -3.15, -9.45, -0.01], ["W", -1.58, -7.88, -1.58], ["W", -4.73, -14.17, 4.73], ["W", -3.16, -12.6, 3.16], ["W", -1.6, -11.02, 1.58], ["W", 0.0, -9.44, -0.01], ["W", -1.58, -14.17, 4.73], ["W", -0.01, -12.6, 3.16], ["W", -12.6, -12.6, 6.31], ["W", -14.18, -4.73, -1.57], ["W", -14.17, -7.88, 1.57], ["W", -12.61, -6.3, 0.0], ["W", -11.03, -4.72, -1.58], ["W", -12.6, -9.45, 3.16], ["W", -11.04, -7.88, 1.6], ["W", -7.87, -4.71, -1.58], ["W", -6.3, -3.15, -3.14], ["W", -11.03, -11.01, 4.72], ["W", -9.46, -9.45, 3.16], ["W", -7.86, -7.87, 1.6], ["W", -6.3, -6.3, 0.0], ["W", -4.73, -4.73, -1.57], ["W", -3.16, -3.15, -3.16], ["W", -11.04, -14.18, 7.9], ["W", -7.87, -11.01, 4.72], ["W", -6.31, -9.46, 3.15], ["W", -4.73, -7.87, 1.57], ["W", -3.17, -6.32, 0.0], ["W", -7.87, -14.17, 7.89], ["W", -6.3, -12.6, 6.31], ["W", -4.73, -11.03, 4.73], ["W", -3.15, -9.46, 3.14], ["W", -1.58, -7.87, 1.57], ["W", 0.02, -6.31, 0.0], ["W", -3.16, -12.6, 6.3], ["W", -1.59, -11.03, 4.74], ["W", 0.0, -12.6, 6.3], ["W", 1.58, -11.03, 4.74], ["W", -14.18, -4.72, 1.57], ["W", -12.61, -6.31, 3.15], ["W", -11.03, -4.71, 1.59], ["W", -9.45, -3.14, 0.01], ["W", -12.6, -9.44, 6.3], ["W", -11.03, -7.88, 4.74], ["W", -9.44, -6.3, 3.16], ["W", -7.87, -4.71, 1.59], ["W", -6.31, -3.15, 0.0], ["W", -11.03, -11.01, 7.89], ["W", -9.45, -9.44, 6.31], ["W", -7.88, -7.87, 4.74], ["W", -6.31, -6.29, 3.15], ["W", -4.73, -4.72, 1.58], ["W", -3.17, -3.13, 0.0], ["W", -1.58, -1.57, -1.57], ["W", -9.46, -12.59, 9.47], ["W", -7.87, -11.01, 7.89], ["W", -6.31, -9.45, 6.32], ["W", -3.15, -6.3, 3.16], ["W", 0.01, -3.13, 0.0], ["W", -1.58, -7.86, 4.74], ["W", 0.01, -6.3, 3.16], ["W", -12.61, -3.14, 3.15], ["W", -12.61, -6.3, 6.32], ["W", -9.45, -3.13, 3.15], ["W", -7.88, -1.58, 1.58], ["W", -7.87, -4.72, 4.74], ["W", -6.31, -3.15, 3.16], ["W", -4.73, -1.58, 1.58], ["W", -14.18, -20.46, -1.56]]}, "notes_on_the_results": {"doubts": ["In r²SCAN, PBEsol and LDA a higher range of η moves the value by over 20%."]}, "run_times": ["relaxations with the learned potential PET-MAD, and not DFT, 4 runs (200 atoms): 17 to 24 s each on 4 vCPUs (AMD EPYC).", "PBEsol relaxation, in VASP, 4 runs (200 atoms): 775 to 1,436 s each on 32 vCPUs (AMD EPYC, Intel Xeon).", "r²SCAN single point with optical matrix elements, in VASP, 6 runs (200 atoms): 2,029 to 5,348 s each on 32 vCPUs (AMD EPYC).", "PBEsol single point with optical matrix elements, in VASP, 6 runs (200 atoms): 1,454 to 3,384 s each on 32 vCPUs (AMD EPYC, Intel Xeon).", "LDA single point with optical matrix elements, in VASP, 6 runs (200 atoms): 1,051 to 3,003 s each on 32 vCPUs (AMD EPYC, Intel Xeon)."]}